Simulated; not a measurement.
{"series": "Responses to fields and strains: AlN with n C on anion sites and n O on anion sites, in a cell of 48 formula units, stress-free", "what_changes": "the number n", "about": "These values are gathered from the members' own records, and the series may have further members that aren't given here. A pair of members is compared in the methods that have both. The methods disagree on it if two put it in opposite orders, each by more than any stated margin, and it's otherwise too close to tell if one is within that margin. Signs are counted likewise. A percentage is null where the mean size is within the margin. Agreement between methods doesn't show that they're right.", "quantities": [{"quantity": "the wurtzite phase's static permittivity along c", "methods_and_checks": ["DFT, for one domain at 0 K, from structures that the learned potential PET-MAD proposed. Each functional has its own relaxations. Against measurements, the static permittivity of stress-free cells in r²SCAN+rVV10 had errors of −35 to +15% (9 values) in AlN and its alloys."], "members": [{"member": "n = 0 (Al48N48)", "r²SCAN+rVV10": 9.15, "r²SCAN": 9.17, "PBEsol": 9.79, "LDA": 9.53, "HSE06": 9.15}, {"member": "n = 1 (Al48CN46O)", "r²SCAN+rVV10": 9.65, "r²SCAN": 9.63, "PBEsol": 10.42, "LDA": 10.16, "HSE06": 9.61}, {"member": "n = 2 (Al48C2N44O2)", "r²SCAN+rVV10": 9.6, "r²SCAN": 9.62, "PBEsol": 10.3, "LDA": 10.01, "HSE06": 9.61}], "agreement": {"margin": 0.05, "all methods": {"on_each_member's_sign": {"agree": 3, "disagree": 0}, "on_each_pair's_order": {"agree": 2, "disagree": 0, "too_close_to_tell": 1}}, "r²SCAN against r²SCAN+rVV10": {"on_each_member's_sign": {"agree": 3, "disagree": 0}, "on_each_pair's_order": {"agree": 2, "disagree": 0, "too_close_to_tell": 1}, "mean_difference": 0.00667, "mean_absolute_difference_as_percent_of_the_mean_size": 0.2, "mean_absolute_difference_in_changes_between_members_as_percent_of_their_mean_size": 8.0}, "PBEsol against r²SCAN+rVV10": {"on_each_member's_sign": {"agree": 3, "disagree": 0}, "on_each_pair's_order": {"agree": 2, "disagree": 0, "too_close_to_tell": 1}, "mean_difference": 0.703, "mean_absolute_difference_as_percent_of_the_mean_size": 7.4, "mean_absolute_difference_in_changes_between_members_as_percent_of_their_mean_size": 26.0}, "LDA against r²SCAN+rVV10": {"on_each_member's_sign": {"agree": 3, "disagree": 0}, "on_each_pair's_order": {"agree": 2, "disagree": 0, "too_close_to_tell": 1}, "mean_difference": 0.433, "mean_absolute_difference_as_percent_of_the_mean_size": 4.6, "mean_absolute_difference_in_changes_between_members_as_percent_of_their_mean_size": 26.0}, "HSE06 against r²SCAN+rVV10": {"on_each_member's_sign": {"agree": 3, "disagree": 0}, "on_each_pair's_order": {"agree": 2, "disagree": 0, "too_close_to_tell": 1}, "mean_difference": -0.01, "mean_absolute_difference_as_percent_of_the_mean_size": 0.2, "mean_absolute_difference_in_changes_between_members_as_percent_of_their_mean_size": 10.0}}}, {"quantity": "the wurtzite phase's e33, in C/m²", "methods_and_checks": ["DFT, for one domain at 0 K, from structures that the learned potential PET-MAD proposed. Each functional has its own relaxations. Against measurements, the constants e of stress-free cells in r²SCAN+rVV10 had errors of −13 to +24% (14 values) in AlN and its alloys."], "members": [{"member": "n = 0 (Al48N48)", "r²SCAN+rVV10": 1.51, "r²SCAN": 1.46, "PBEsol": 1.59, "LDA": 1.64, "HSE06": 1.53}, {"member": "n = 1 (Al48CN46O)", "r²SCAN+rVV10": 1.36, "r²SCAN": 1.32, "PBEsol": 1.41, "LDA": 1.47, "HSE06": 1.38}, {"member": "n = 2 (Al48C2N44O2)", "r²SCAN+rVV10": 1.59, "r²SCAN": 1.54, "PBEsol": 1.68, "LDA": 1.75, "HSE06": 1.61}], "agreement": {"margin": 0.015, "all methods": {"on_each_member's_sign": {"agree": 3, "disagree": 0}, "on_each_pair's_order": {"agree": 3, "disagree": 0}}, "r²SCAN against r²SCAN+rVV10": {"on_each_member's_sign": {"agree": 3, "disagree": 0}, "on_each_pair's_order": {"agree": 3, "disagree": 0}, "mean_difference": -0.0467, "mean_absolute_difference_as_percent_of_the_mean_size": 3.1, "mean_absolute_difference_in_changes_between_members_as_percent_of_their_mean_size": 4.3}, "PBEsol against r²SCAN+rVV10": {"on_each_member's_sign": {"agree": 3, "disagree": 0}, "on_each_pair's_order": {"agree": 3, "disagree": 0}, "mean_difference": 0.0733, "mean_absolute_difference_as_percent_of_the_mean_size": 4.9, "mean_absolute_difference_in_changes_between_members_as_percent_of_their_mean_size": 17.4}, "LDA against r²SCAN+rVV10": {"on_each_member's_sign": {"agree": 3, "disagree": 0}, "on_each_pair's_order": {"agree": 3, "disagree": 0}, "mean_difference": 0.133, "mean_absolute_difference_as_percent_of_the_mean_size": 9.0, "mean_absolute_difference_in_changes_between_members_as_percent_of_their_mean_size": 21.7}, "HSE06 against r²SCAN+rVV10": {"on_each_member's_sign": {"agree": 3, "disagree": 0}, "on_each_pair's_order": {"agree": 3, "disagree": 0}, "mean_difference": 0.02, "mean_absolute_difference_as_percent_of_the_mean_size": 1.3, "mean_absolute_difference_in_changes_between_members_as_percent_of_their_mean_size": 0.0}}}, {"quantity": "the wurtzite phase's d33 with its plane clamped, in pm/V", "methods_and_checks": ["DFT, for one domain at 0 K, from structures that the learned potential PET-MAD proposed. Each functional has its own relaxations. Against measurements, the constants d of stress-free cells in r²SCAN+rVV10 had errors of −22 to +28% (9 values) in AlN and its alloys."], "members": [{"member": "n = 0 (Al48N48)", "r²SCAN+rVV10": 3.92, "r²SCAN": 3.81, "PBEsol": 4.48, "LDA": 4.43, "HSE06": 4.02}, {"member": "n = 1 (Al48CN46O)", "r²SCAN+rVV10": 3.76, "r²SCAN": 3.64, "PBEsol": 4.28, "LDA": 4.24, "HSE06": 3.85}, {"member": "n = 2 (Al48C2N44O2)", "r²SCAN+rVV10": 4.36, "r²SCAN": 4.22, "PBEsol": 5.01, "LDA": 4.98, "HSE06": 4.46}], "agreement": {"margin": 0.05, "all methods": {"on_each_member's_sign": {"agree": 3, "disagree": 0}, "on_each_pair's_order": {"agree": 3, "disagree": 0}}, "r²SCAN against r²SCAN+rVV10": {"on_each_member's_sign": {"agree": 3, "disagree": 0}, "on_each_pair's_order": {"agree": 3, "disagree": 0}, "mean_difference": -0.123, "mean_absolute_difference_as_percent_of_the_mean_size": 3.1, "mean_absolute_difference_in_changes_between_members_as_percent_of_their_mean_size": 5.0}, "PBEsol against r²SCAN+rVV10": {"on_each_member's_sign": {"agree": 3, "disagree": 0}, "on_each_pair's_order": {"agree": 3, "disagree": 0}, "mean_difference": 0.577, "mean_absolute_difference_as_percent_of_the_mean_size": 14.4, "mean_absolute_difference_in_changes_between_members_as_percent_of_their_mean_size": 21.7}, "LDA against r²SCAN+rVV10": {"on_each_member's_sign": {"agree": 3, "disagree": 0}, "on_each_pair's_order": {"agree": 3, "disagree": 0}, "mean_difference": 0.537, "mean_absolute_difference_as_percent_of_the_mean_size": 13.4, "mean_absolute_difference_in_changes_between_members_as_percent_of_their_mean_size": 23.3}, "HSE06 against r²SCAN+rVV10": {"on_each_member's_sign": {"agree": 3, "disagree": 0}, "on_each_pair's_order": {"agree": 3, "disagree": 0}, "mean_difference": 0.0967, "mean_absolute_difference_as_percent_of_the_mean_size": 2.4, "mean_absolute_difference_in_changes_between_members_as_percent_of_their_mean_size": 1.7}}}, {"quantity": "the wurtzite phase's thickness coupling kt², in %", "methods_and_checks": ["DFT, for one domain at 0 K, from structures that the learned potential PET-MAD proposed. Each functional has its own relaxations. Against measurements, the coupling of stress-free cells in r²SCAN+rVV10 had errors of −4 to +94% (7 values) in AlN and its alloys."], "members": [{"member": "n = 0 (Al48N48)", "r²SCAN+rVV10": 6.8, "r²SCAN": 6.4, "PBEsol": 7.6, "LDA": 7.9, "HSE06": 7.1}, {"member": "n = 1 (Al48CN46O)", "r²SCAN+rVV10": 5.6, "r²SCAN": 5.3, "PBEsol": 6.2, "LDA": 6.5, "HSE06": 5.9}, {"member": "n = 2 (Al48C2N44O2)", "r²SCAN+rVV10": 7.6, "r²SCAN": 7.1, "PBEsol": 8.5, "LDA": 8.9, "HSE06": 7.8}], "agreement": {"margin": 0.15, "all methods": {"on_each_member's_sign": {"agree": 3, "disagree": 0}, "on_each_pair's_order": {"agree": 3, "disagree": 0}}, "r²SCAN against r²SCAN+rVV10": {"on_each_member's_sign": {"agree": 3, "disagree": 0}, "on_each_pair's_order": {"agree": 3, "disagree": 0}, "mean_difference": -0.4, "mean_absolute_difference_as_percent_of_the_mean_size": 6.0, "mean_absolute_difference_in_changes_between_members_as_percent_of_their_mean_size": 10.0}, "PBEsol against r²SCAN+rVV10": {"on_each_member's_sign": {"agree": 3, "disagree": 0}, "on_each_pair's_order": {"agree": 3, "disagree": 0}, "mean_difference": 0.767, "mean_absolute_difference_as_percent_of_the_mean_size": 11.5, "mean_absolute_difference_in_changes_between_members_as_percent_of_their_mean_size": 15.0}, "LDA against r²SCAN+rVV10": {"on_each_member's_sign": {"agree": 3, "disagree": 0}, "on_each_pair's_order": {"agree": 3, "disagree": 0}, "mean_difference": 1.1, "mean_absolute_difference_as_percent_of_the_mean_size": 16.5, "mean_absolute_difference_in_changes_between_members_as_percent_of_their_mean_size": 20.0}, "HSE06 against r²SCAN+rVV10": {"on_each_member's_sign": {"agree": 3, "disagree": 0}, "on_each_pair's_order": {"agree": 3, "disagree": 0}, "mean_difference": 0.267, "mean_absolute_difference_as_percent_of_the_mean_size": 4.0, "mean_absolute_difference_in_changes_between_members_as_percent_of_their_mean_size": 5.0}}}, {"quantity": "the wurtzite phase's C33, in GPa", "methods_and_checks": ["DFT, for one domain at 0 K, from structures that the learned potential PET-MAD proposed. Each functional has its own relaxations. Against measurements, the stiffness of stress-free cells in r²SCAN+rVV10 had errors of −16 to +14% (19 values) in AlN and its alloys."], "members": [{"member": "n = 0 (Al48N48)", "r²SCAN+rVV10": 384.0, "r²SCAN": 384.0, "PBEsol": 354.0, "LDA": 371.0, "HSE06": 381.0}, {"member": "n = 1 (Al48CN46O)", "r²SCAN+rVV10": 361.0, "r²SCAN": 361.0, "PBEsol": 330.0, "LDA": 346.0, "HSE06": 358.0}, {"member": "n = 2 (Al48C2N44O2)", "r²SCAN+rVV10": 365.0, "r²SCAN": 365.0, "PBEsol": 335.0, "LDA": 351.0, "HSE06": 362.0}], "agreement": {"margin": 1.5, "all methods": {"on_each_member's_sign": {"agree": 3, "disagree": 0}, "on_each_pair's_order": {"agree": 3, "disagree": 0}}, "r²SCAN against r²SCAN+rVV10": {"on_each_member's_sign": {"agree": 3, "disagree": 0}, "on_each_pair's_order": {"agree": 3, "disagree": 0}, "mean_difference": 0.0, "mean_absolute_difference_as_percent_of_the_mean_size": 0.0, "mean_absolute_difference_in_changes_between_members_as_percent_of_their_mean_size": 0.0}, "PBEsol against r²SCAN+rVV10": {"on_each_member's_sign": {"agree": 3, "disagree": 0}, "on_each_pair's_order": {"agree": 3, "disagree": 0}, "mean_difference": -30.3, "mean_absolute_difference_as_percent_of_the_mean_size": 8.2, "mean_absolute_difference_in_changes_between_members_as_percent_of_their_mean_size": 4.3}, "LDA against r²SCAN+rVV10": {"on_each_member's_sign": {"agree": 3, "disagree": 0}, "on_each_pair's_order": {"agree": 3, "disagree": 0}, "mean_difference": -14.0, "mean_absolute_difference_as_percent_of_the_mean_size": 3.8, "mean_absolute_difference_in_changes_between_members_as_percent_of_their_mean_size": 8.7}, "HSE06 against r²SCAN+rVV10": {"on_each_member's_sign": {"agree": 3, "disagree": 0}, "on_each_pair's_order": {"agree": 3, "disagree": 0}, "mean_difference": -3.0, "mean_absolute_difference_as_percent_of_the_mean_size": 0.8, "mean_absolute_difference_in_changes_between_members_as_percent_of_their_mean_size": 0.0}}}]}